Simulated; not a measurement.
{"step": "Ge–Ge + H₂O → Ge–OH + H–Ge", "site": "a vacancy of O", "place": "1.9 Å into the amorphous GeO₂ from interface 1, Ge(001) under GeO₂", "stack": "GeO₂ on Ge(001)", "series": ["the reactions of one O vacancy (at O134, a vacancy of O) in a stack of GeO₂ on Ge(001), by the reagent", "the step Ge–Ge + H₂O → Ge–OH + H–Ge, at the O vacancy of amorphous GeO₂ in a stack of GeO₂ on Ge(001), by its depth at interface 1, Ge(001) under GeO₂"], "model": "The clean cell has 193 atoms and is 11.4 × 11.4 Å in the plane. It repeats 18 Å of Ge and 11 Å of amorphous GeO₂, with no vacuum. In the plane the Ge has r²SCAN's lattice constant (a = 5.677 Å). The film is one small, fully bonded network of about 3.6 g/cm³, which stands in for the glass. The channel's atoms with one, two and three bonds to O number 4, 4 and 0 at interface 1, and 1, 4 and 3 at interface 2. The cell is one of 48 networks that were annealed by switching bonds under a model of springs, with six H atoms on chosen sorts of site. The learned potential PET-MAD relaxed the lowest, and r²SCAN chose among eight for a low energy, a clean gap, a small field in the channel and a usual density. The cell was aged until 47 anneals and pushes with PET-MAD proposed nothing that r²SCAN put 0.01 eV lower. r²SCAN then relaxed its atoms and its period. A real interface has many local structures, and this is only one.", "method": "Plane-wave PAW DFT in our DFT code, with waves that fade out about a cutoff of 510 eV and end at 561, the one k-point (¼, ¼, ¼) and 0.01 eV of Gaussian smearing. A model of springs sketched routes for this step, with its possible partners and the sides from which they meet. A learned potential followed those, and proposed 4 routes. The meta-GGA r²SCAN took a single point at each one's top, and relaxed the ends of each, with all atoms free in a fixed lattice. It ran a climbing-image nudged elastic band of five inner images on 2 of them, and the one with about the lowest top is given, with a preference for the named bonds and for low ends. The screened hybrid HSE06 then relaxed that route's ends and band again. The values in the double range-separated hybrid HISS are single points on HSE06's structures. The values in r²SCAN+rVV10 and the GGA RPBE are single points on r²SCAN's structures. The periodic images of each stage's fitted dipole are removed by this study's own model of layered dielectrics. Every functional's start, top and end were solved with a search for lower electronic states. This is one step at one site of one model, and another mechanism can be lower. The energies have no vibrations, tunnelling or temperature.", "known_errors": "Against 10 measured activation energies of H₂'s reaction with dangling bonds and of the H's loss, with zero-point terms, HSE06 was 0.35 eV off on average (16% of their size). That missed our marks, but beat predicting no change between like cases. The others' mean misses were: HISS 0.36 eV (17%), r²SCAN 0.39 eV (18%). At the Si and Ge of a channel, its barriers counted from H₂ in the gas were on average 0.33 eV too low (21%), and its energies to free an H atom 0.48 eV too high (18%). Some of the measured barriers count from H₂ dissolved in the oxide, which could move that first error by 0.1 eV (6%) either way. Those are all in Si, SiGe, SiC or SiO₂, and no other material's, passivant's or step's energy was checked. In 162 cases drawn at random, a wider search from another seed found a top over 0.1 eV lower in r²SCAN for 11, by up to 1.05 eV (65% of its barrier). In 124 cases, VASP's r²SCAN barrier on the same structures differed by 0.01 eV on average (0.9%). A site alone was relaxed once from the clean stack's structure, with no search for lower forms. ", "notes": ["In HSE06 and r²SCAN an atom over 5 Å away moves by over 0.4 Å between the ends, so the energies may include a change in the stack itself.", "In HSE06 the path passes a well of at least 0.45 eV, so it is more than one step, and only one of its tops was climbed.", "In r²SCAN another route's end, with the products placed otherwise, lies 0.08 eV under this one's, so the barrier from there is that much higher."], "conventions": "The reaction energy is the end's less the start's. Each is this route's own local minimum, with the reactants or the products side by side, and their lowest form can lie well under it. Atoms keep their numbers in the clean stack, but for added ones and the site's own H, which follow those, and z runs across the layers. Each near atom is given in one periodic image, so a bond may cross the cell's edge. An IAO charge is an atom's charge in our DFT code's intrinsic atomic orbitals.", "bonds_in_HSE06": {"broken": ["Ge97–Ge118", "O194–H196"], "formed": ["Ge97–H196", "Ge118–O194"]}, "barrier_eV": {"HSE06": 1.74, "HISS": 1.95, "r²SCAN": 1.66, "r²SCAN+rVV10": 1.64, "RPBE": 1.57}, "reverse_barrier_eV": {"HSE06": 1.03, "HISS": 1.16, "r²SCAN": 0.99, "r²SCAN+rVV10": 0.98, "RPBE": 0.93}, "reaction_energy_eV": {"HSE06": 0.72, "HISS": 0.78, "r²SCAN": 0.66, "r²SCAN+rVV10": 0.66, "RPBE": 0.64}, "eV over the neutral site alone and H₂O in the gas": {"start": {"HSE06": -0.13, "HISS": -0.2, "r²SCAN": -0.36, "r²SCAN+rVV10": -0.58, "RPBE": 0.36}, "top": {"HSE06": 1.61, "HISS": 1.75, "r²SCAN": 1.3, "r²SCAN+rVV10": 1.07, "RPBE": 1.93}, "end": {"HSE06": 0.59, "HISS": 0.59, "r²SCAN": 0.31, "r²SCAN+rVV10": 0.08, "RPBE": 1.0}}, "agreement_of_the_functionals": {"spread_of_the_barrier": "0.38 eV, or 22% of HSE06's barrier", "all_give_the_reaction_energy_one_sign": true}, "paths": {"HSE06": {"distance_along_it_angstrom": [0.0, 2.54, 3.2, 4.95, 7.2, 8.85, 10.89], "uncorrected_energy_eV": [0.0, 1.35, 0.9, 1.36, 1.75, 1.14, 0.72], "lengths_angstrom": {"Ge97–Ge118": [2.5, 2.66, 2.56, 3.23, 3.7, 3.64, 3.5], "Ge97–H196": [2.88, 2.85, 2.95, 2.8, 1.94, 1.49, 1.52], "Ge118–O194": [3.21, 1.92, 2.21, 1.79, 1.79, 1.75, 1.76], "O194–H196": [0.97, 0.98, 0.98, 0.99, 1.01, 2.05, 2.35]}}, "r²SCAN": {"distance_along_it_angstrom": [0.0, 1.65, 3.67, 5.33, 6.75, 8.73, 10.74], "uncorrected_energy_eV": [0.0, 0.44, 1.34, 1.4, 1.67, 0.9, 0.67], "lengths_angstrom": {"Ge97–Ge118": [2.49, 2.53, 3.08, 3.26, 3.71, 3.58, 3.51], "Ge97–H196": [2.9, 2.93, 2.8, 2.69, 1.93, 1.51, 1.52], "Ge118–O194": [3.2, 2.69, 1.81, 1.8, 1.8, 1.76, 1.77], "O194–H196": [0.97, 0.98, 0.99, 0.99, 1.02, 2.24, 2.37]}}}, "hydrogen's_vibrations_in_r²SCAN": {"moving_atoms_with_all_others_held": ["H196"], "harmonic_modes_per_cm": {"start": [656, 1196, 3471], "top": [592, 1074, 2567], "end": [454, 956, 2150]}, "note": "The top's unstable mode needs atoms that are held here, so it isn't among these, and the top's zero-point term keeps a mode too many.", "zero_point_energy_to_add_eV": {"barrier": {"H": -0.067, "D": -0.048}, "reverse_barrier": {"H": 0.042, "D": 0.03}, "reaction_energy": {"H": -0.109, "D": -0.077}}}, "rates": {"about": "Estimates as (kT/h) exp(−barrier/kT), with any zero-point term above, and with no entropy or tunnelling. They are for atoms that already lie as at that end, so the supply of a reactant isn't in them. A barrier under 0.15 eV has none, nor has a path with no top between its ends, or an end that is held or that lies over a dip. The isotope ratio is from the harmonic partition functions of the modes above. An error of 0.1 eV is a factor of 18 at 125 °C, and of 6 at 400 °C.", "forward at 125 °C": {"log10_per_second": {"HSE06": -8.3, "HISS": -10.9, "r²SCAN": -7.2, "r²SCAN+rVV10": -7.0, "RPBE": -6.1}, "spread_in_decades": 4.8, "rate_over_that_with_D_for_every_moving_H": 1.7}, "forward at 400 °C": {"log10_per_second": {"HSE06": 0.6, "HISS": -1.0, "r²SCAN": 1.2, "r²SCAN+rVV10": 1.4, "RPBE": 1.9}, "spread_in_decades": 2.9, "rate_over_that_with_D_for_every_moving_H": 1.4}, "reverse at 125 °C": {"log10_per_second": {"HSE06": -0.7, "HISS": -2.3, "r²SCAN": -0.1, "r²SCAN+rVV10": 0.0, "RPBE": 0.6}, "spread_in_decades": 2.9, "rate_over_that_with_D_for_every_moving_H": 0.7}, "reverse at 400 °C": {"log10_per_second": {"HSE06": 5.1, "HISS": 4.1, "r²SCAN": 5.4, "r²SCAN+rVV10": 5.5, "RPBE": 5.9}, "spread_in_decades": 1.8, "rate_over_that_with_D_for_every_moving_H": 0.9}}, "electrons_in_HSE06": {"gap of Ge, eV": 0.67, "start": {"iao_charges": {"O194": -0.78, "H195": 0.38, "H196": 0.37, "Ge118": 1.29, "Ge97": 0.48}}, "top": {"iao_charges": {"O194": -0.71, "H195": 0.38, "H196": 0.31, "Ge118": 1.66, "Ge97": 0.3}, "localised orbitals over the valence edge of Ge": [{"eV": -0.3, "spin": "both", "filling": 1.0, "largest_shares": {"Ge97": 0.12, "H196": 0.06, "Ge92": 0.06, "Ge93": 0.04}}]}, "end": {"iao_charges": {"O194": -0.8, "H195": 0.38, "H196": -0.07, "Ge118": 1.66, "Ge97": 0.62}}}, "ends_in_HSE06": {"start": [{"atom": "O194", "bonds_angstrom": {"H196": 0.969, "H195": 0.981}, "bond_angles_degrees": [105.5]}, {"atom": "H195", "bonds_angstrom": {"O194": 0.981}}, {"atom": "H196", "bonds_angstrom": {"O194": 0.969}}, {"atom": "Ge118", "bonds_angstrom": {"O172": 1.757, "O135": 1.764, "O139": 1.764, "Ge97": 2.495}, "bond_angles_degrees": [103.5, 104.6, 106.4, 108.1, 108.4, 124.8]}, {"atom": "Ge97", "bonds_angstrom": {"O183": 1.8, "Ge93": 2.468, "Ge118": 2.495, "Ge92": 2.497}, "bond_angles_degrees": [92.5, 105.2, 108.1, 108.1, 116.0, 126.5]}], "end": [{"atom": "O194", "bonds_angstrom": {"H195": 0.98, "Ge118": 1.763}, "bond_angles_degrees": [109.5]}, {"atom": "H195", "bonds_angstrom": {"O194": 0.98}}, {"atom": "H196", "bonds_angstrom": {"Ge97": 1.518}}, {"atom": "Ge118", "bonds_angstrom": {"O139": 1.737, "O172": 1.737, "O135": 1.743, "O194": 1.763}, "bond_angles_degrees": [102.8, 105.8, 109.4, 109.5, 112.3, 117.0]}, {"atom": "Ge97", "bonds_angstrom": {"H196": 1.518, "O183": 1.809, "Ge93": 2.446, "Ge92": 2.448}, "bond_angles_degrees": [88.2, 96.4, 107.2, 109.7, 120.6, 125.1]}]}, "near_atoms_in_HSE06_angstrom": {"start": {"H196": [-1.46, -0.05, -0.67], "O194": [-0.94, 0.43, -1.33], "H195": [-1.07, 1.38, -1.13], "Ge97": [1.23, -1.1, -0.61], "Ge118": [0.75, 0.33, 1.39], "O141": [-2.35, -1.17, 0.51], "O172": [0.18, -0.82, 2.59], "O158": [-0.98, 3.02, -0.91], "O139": [2.28, 1.0, 1.96], "Ge92": [-0.43, -2.47, -1.87], "Ge93": [2.5, 0.25, -2.23], "O183": [2.18, -2.28, 0.36], "O135": [-0.42, 1.64, 1.43], "Ge131": [-3.78, -0.17, 0.73], "O188": [-3.35, 1.12, 1.78], "Ge126": [-2.44, -2.93, 0.61], "O192": [-4.02, 0.51, -0.84], "O145": [-1.29, -3.46, -0.6], "H98": [3.46, 1.14, -1.43], "Ge115": [-0.72, 3.24, 0.82], "Ge82": [1.05, 1.71, -3.57], "Ge83": [-1.88, -1.16, -3.46], "Ge90": [-0.11, 3.55, -2.38], "Ge124": [1.04, -1.53, 3.91], "Ge89": [-3.93, -0.18, -2.5], "O186": [2.3, -2.63, 3.36], "Ge112": [3.22, 2.19, 2.81], "Ge121": [2.98, -3.81, 0.5], "O189": [-2.15, 1.35, 4.47], "O151": [1.64, -0.21, 4.88], "O150": [5.0, -2.15, -1.02], "O105": [-0.06, 3.17, 4.27]}, "top, those over 0.1 Å from the start": {"H196": [0.0, 0.0, 0.0], "O194": [-0.44, 0.83, 0.37], "H195": [-0.56, 1.82, -0.29], "Ge97": [1.32, -1.29, -0.57], "Ge118": [0.19, 1.07, 2.03], "O141": [-2.13, -1.38, 0.35], "O172": [-0.1, -0.43, 2.82], "O158": [-0.7, 2.94, -0.65], "O139": [1.9, 1.35, 2.08], "Ge92": [-0.23, -2.64, -1.96], "Ge93": [2.57, 0.03, -2.26], "O183": [2.53, -2.31, 0.25], "O135": [-0.67, 2.59, 2.23], "Ge131": [-3.47, -0.3, 0.67], "O188": [-2.95, 0.88, 1.81], "Ge126": [-2.28, -3.11, 0.48], "O192": [-3.78, 0.47, -0.86], "O145": [-1.13, -3.68, -0.7], "H98": [3.51, 0.98, -1.5], "Ge115": [-0.86, 3.77, 0.95], "Ge82": [1.16, 1.56, -3.57], "Ge83": [-1.75, -1.31, -3.48], "Ge90": [-0.01, 3.41, -2.35], "Ge124": [0.89, -1.31, 3.98], "Ge89": [-3.76, -0.27, -2.5], "O186": [2.15, -2.36, 3.32], "Ge112": [3.03, 2.42, 2.89], "Ge121": [3.24, -3.85, 0.42], "O189": [-2.02, 1.47, 4.46], "O151": [1.57, -0.03, 4.95], "O150": [5.16, -2.21, -1.05], "O105": [0.07, 3.39, 4.75]}, "end, those over 0.1 Å from the start": {"H196": [1.59, -1.23, 0.82], "O194": [0.24, 0.54, 0.03], "H195": [-0.21, 1.29, -0.4], "Ge97": [1.49, -1.4, -0.69], "Ge118": [0.4, 0.86, 1.75], "O141": [-2.23, -1.26, 0.44], "O172": [0.02, -0.58, 2.65], "O158": [-0.76, 2.86, -0.78], "O139": [2.06, 1.22, 2.13], "Ge93": [2.6, 0.17, -2.2], "O183": [2.4, -2.96, -0.77], "O135": [-0.64, 2.24, 1.99], "Ge131": [-3.62, -0.21, 0.69], "O188": [-3.16, 1.05, 1.76], "Ge126": [-2.35, -2.99, 0.58], "O192": [-3.91, 0.49, -0.86], "O145": [-1.21, -3.55, -0.62], "Ge115": [-0.91, 3.53, 0.85], "Ge82": [1.13, 1.62, -3.55], "Ge83": [-1.79, -1.23, -3.47], "Ge90": [-0.03, 3.45, -2.32], "Ge124": [0.94, -1.36, 3.92], "Ge89": [-3.8, -0.21, -2.51], "O186": [2.19, -2.45, 3.3], "Ge112": [3.09, 2.39, 2.91], "Ge121": [3.28, -4.09, 0.18], "O189": [-2.1, 1.45, 4.47], "O151": [1.58, -0.08, 4.9], "O150": [5.16, -2.11, -1.04], "O105": [0.0, 3.34, 4.52]}}, "other_routes_in_r²SCAN": ["Its top lies 0.01 eV over the given one's, and in it Ge118–O194 also forms."], "run_times": ["r²SCAN relaxation in our DFT code (193 atoms): 119 s on 16 vCPUs (AMD EPYC).", "r²SCAN single point with a search for lower states in our DFT code, 5 runs (192 to 195 atoms): 159 to 881 s each on 16 vCPUs (AMD EPYC, Intel Xeon).", "sketches of the reaction's routes from a model of springs: 6 s on 2 vCPUs (AMD EPYC).", "searches for saddles and their ends with a learned potential, and not DFT (195 atoms): 48 s on one shared H100.", "r²SCAN single point in our DFT code, 4 runs (195 atoms): 88 to 187 s each on 16 vCPUs (AMD EPYC 9755, Intel Xeon).", "r²SCAN relaxation of a reaction's end in our DFT code, 9 runs (192 to 195 atoms): 149 to 947 s each on 16 vCPUs (AMD EPYC, AMD EPYC 9755, Intel Xeon).", "r²SCAN elastic band in our DFT code, 2 runs (195 atoms): 1,132 to 1,428 s each on 32 vCPUs (AMD EPYC, Intel Xeon).", "HSE06 relaxation in our DFT code (193 atoms): 317 s on 32 vCPUs (AMD EPYC).", "HSE06 single point with a search for lower states in our DFT code (193 atoms): 48 s on one H200.", "HSE06 relaxation of a reaction's end in our DFT code, 2 runs (195 atoms): 426 to 549 s each on 32 vCPUs (AMD EPYC 9755, Intel Xeon).", "HSE06 elastic band in our DFT code (195 atoms): 6,335 s on 32 vCPUs (AMD EPYC 9755).", "HSE06 single point with a search for lower states in our DFT code, 3 runs (195 atoms): 888 to 1,480 s each on 32 vCPUs (AMD EPYC, Intel Xeon).", "HSE06 relaxation of a reaction's end in our DFT code (192 atoms): 17 s on one H100.", "HSE06 single point with a search for lower states in our DFT code (192 atoms): 43 s on one H100.", "HISS single point with a search for lower states in our DFT code, 3 runs (195 atoms): 742 to 1,669 s each on 32 vCPUs (AMD EPYC, Intel Xeon).", "HISS single point with a search for lower states in our DFT code (193 atoms): 60 s on one H200.", "HISS single point with a search for lower states in our DFT code (192 atoms): 57 s on one H100.", "RPBE single point with a search for lower states in our DFT code, 5 runs (192 to 195 atoms): 129 to 221 s each on 16 vCPUs (AMD EPYC, Intel Xeon, Intel Xeon 6975P-C).", "r²SCAN+rVV10 single point with a search for lower states in our DFT code, 5 runs (192 to 195 atoms): 147 to 278 s each on 16 vCPUs (AMD EPYC, Intel Xeon, Intel Xeon 6975P-C).", "r²SCAN displacements of hydrogen in our DFT code, 3 runs (195 atoms): 242 to 259 s each on 16 vCPUs (AMD EPYC)."]}